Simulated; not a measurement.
{"formula": "Ca3Si2O7", "space_group": "P2_1/c", "property": "surface energy and band edges", "of": {"face": "(0 1 0)", "termination": "Ca, with Ca at 0.15 Å, Ca at 0.30 Å and 3 O at 0.39 Å beneath it as cut"}, "method": {"name": "r²SCAN on a slab, with HSE06 for the band edges that are marked so", "program": "dft", "known_error": "In our tests on ten faces, ionisation energies were on average 0.4 eV off in HSE06 and 0.8 in r²SCAN, and up to 1.1 and 1.7 too low (MgO), and seven faces' affinities 0.3 and 0.4 eV off on average, and up to 0.9 and 1.2; the surface energy is untested."}, "notes": ["The band edges are the crystal's own, and leave out the face's states in the gap.", "The cut breaks 19.4 Ca–O (2.27 to 2.93 Å) bonds per nm², for the two new faces together.", "The slab is bare and stoichiometric. A learned potential (PET-OMat) chose its cut and starting positions, from which r²SCAN relaxed it, with its middle held. A reconstruction may have been missed.", "The remaining notes are on the crystal's structure and ground state.", "The gap in r²SCAN is typically 20 to 30% too narrow, by our tests."], "caution": "Some of these results are doubtful; see the notes after them.", "structure": {"cell": {"a": 7.859, "b": 8.89, "c": 10.56, "beta": 119.5}, "sites": [["Ca", "4e", 0.2094, 0.0751, 0.1684], ["Ca", "4e", 0.285, 0.0929, 0.8411], ["Ca", "4e", 0.2896, 0.5587, 0.0089], ["Si", "4e", 0.0161, 0.2156, 0.4102], ["Si", "4e", 0.4324, 0.734, 0.296], ["O", "4e", 0.0266, 0.1036, 0.9015], ["O", "4e", 0.0671, 0.163, 0.5729], ["O", "4e", 0.1568, 0.1415, 0.3569], ["O", "4e", 0.21, 0.6542, 0.2029], ["O", "4e", 0.4213, 0.6021, 0.857], ["O", "4e", 0.451, 0.1021, 0.089], ["O", "4e", 0.4924, 0.2391, 0.3217]], "relaxed_in": "r²SCAN", "starting_structure": "a measured one from the Crystallography Open Database", "slab": {"atoms": 144, "thickness_A": 26.7, "surface_cell": {"a": 7.86, "b": 9.57, "gamma": 106.1}}}, "values": {"surface_energy_J_per_m2": 0.93, "ionisation_energy_eV": 5.36, "electron_affinity_eV": 0.27, "ionisation_energy_hse06_eV": 6.12, "electron_affinity_hse06_eV": -0.05, "gap_at_face_eV": 4.31, "filled_surface_states_above_valence_top_eV": 0.27, "empty_surface_states_below_conduction_bottom_eV": 0.51, "tensile_surface_stress_averaged_over_directions_N_per_m": -0.2, "outer_atoms_move_out_from_slab_middle_A": {"Ca": -0.54}}, "ground_state": {"method": "r²SCAN", "program": "dft", "energy_above_hull_meV_per_atom": 5, "magnetic_order": "none"}, "notes_on_the_results": {"notes": ["The lowest of the face's empty states lies only 0.79 eV under the vacuum level, and so may reach well outside the face."]}, "run_times": {"this_property": ["The learned potential PET-OMat, first guess at the structure, which DFT may not use (48 atoms): 12 s on 4 vCPUs (Intel Xeon).", "The learned potential PET-OMat, screening and relaxations of candidate slabs, 4 runs: from 5.2 min (at most 128 atoms, 1 face) to 14 min (at most 200 atoms, 6 faces) on 16 vCPUs (AMD EPYC), summing to 34 min.", "r²SCAN relaxation in a fixed cell, 8 runs (cell with vacuum): from 4.4 min (96 atoms, 6 k-points, 7 steps) to 21 min (144 atoms, 6 k-points, 11 steps) on 16 vCPUs, summing to 82 min.", "r²SCAN single point, 14 runs: from 9 s (48 atoms, 3×3×3 k-mesh) to 3.7 min (144 atoms, 9 k-points, cell with vacuum) on 16 vCPUs (AMD EPYC), summing to 20 min.", "r²SCAN single point with band energies, 4 runs (144 atoms, 9 k-points, cell with vacuum): from 7.8 min (bands at 17 k-points) to 24 min (bands at 20 k-points) on 16 vCPUs (AMD EPYC), summing to 62 min.", "r²SCAN single point with band energies, 2 runs (48 atoms, 12 k-points, bands at 1 k-point): 22 to 23 s each on 4 vCPUs (AMD EPYC).", "HSE06 single point, 2 runs: 2.7 min (48 atoms, 12 k-points) and 64 min (96 atoms, 4 k-points, cell with vacuum) on 16 vCPUs (AMD EPYC).", "HSE06 single point, 2 runs (96 atoms, 4 k-points, cell with vacuum): 86 min to 1.7 h each on 32 vCPUs (AMD EPYC).", "Together these used 171 vCPU-hours.", "These runs were for 4 cuts of its faces together."]}}